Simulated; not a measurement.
{"formula": "Tl4SrZn3F12", "space_group": "Im-3m", "property": "relaxed structure and formation energy", "method": {"name": "r²SCAN", "program": "our DFT code", "known_error": "On oxides and halides in our tests, it missed measured formation enthalpies by 0.07 eV per atom and volumes by 1% on average. Its competing phases and elements may have used any of our builds. Put on one zero, their energies agreed within 0.13 meV per atom in nine of ten, but about one magnetic run in fifty ended in another state."}, "notes": ["A learned potential took the relaxation's first steps, and DFT finished it. No distortion of lower symmetry was looked for, except any that an order of spins or orbitals brings, so the crystal may be unstable against one.", "The values with spin–orbit coupling rest on a further run, with no atom moved. All the others leave it out. In our tests on six compounds, our DFT code and VASP differed by 0.01 eV per atom on average in the coupling's effect on the formation energy.", "The hull is built from a list of measured and predicted phases of these elements, in the same method. Most of those were relaxed by a learned potential and then loosely by DFT, which in a few left the potential's cell as it was.", "Without spin–orbit coupling, which lowers free atoms of Tl, Pb, Bi and Po, the cohesive energy is too high.", "A label such as F1 counts that element's sites, in the structure's order.", "Our list of phases has no other structure of this formula, so none was compared.", "Without spin–orbit coupling, the gap in r²SCAN of a halide of Tl or Pb is typically about 10% too narrow.", "With spin–orbit coupling a gap in r²SCAN is usually too narrow, so it needn't be nearer the real one than the gap without."], "caution": "Some of these results are doubtful; see the notes after them.", "values": {"formation_energy_eV_per_atom": -2.549, "energy_above_hull_meV_per_atom": 38, "cohesive_energy_eV_per_atom": 3.8, "band_gap_eV": 4.55, "density_g_per_cm3": 7.13, "volume_Å3_per_atom": 15.49, "magnetic_order": "none", "formation_energy_with_spin_orbit_eV_per_atom": -2.509, "band_gap_with_spin_orbit_eV": 4.34, "dimensions_of_bonding": 3, "is_polar": false, "nearest_neighbours_Å": {"Zn–F": 1.93, "Sr–F": 2.33, "Tl–F": 3.01}, "neighbours": {"Tl": "12 F (6 at 3.01 and 6 at 3.02 Å) [TlF₁₂ cuboctahedron]", "Sr": "6 F at 2.33 Å [SrF₆ octahedron]", "Zn": "6 F (2 at 1.93 and 4 at 2.13 Å) [ZnF₆ octahedron, uneven bonds]", "F1": "2 Zn at 2.13 Å (180° apart) and 4 Tl at 3.01 Å", "F2": "1 Zn at 1.93 Å, 1 Sr at 2.33 Å and 4 Tl at 3.02 Å"}, "shortest_distances_of_other_pairs_Å": {"Tl–Sr": 3.69, "Tl–Zn": 3.69}, "lowest_mixture_of_other_formulas": [{"formula": "Tl3Zn2F7", "space_group": "I4/mmm", "share_of_atoms": 0.6, "formation_energy_eV_per_atom": -2.274, "structure_is_from": "Alexandria"}, {"formula": "TlZnF3", "space_group": "Pm-3m", "share_of_atoms": 0.25, "formation_energy_eV_per_atom": -2.348, "structure_is_from": "the Materials Project"}, {"formula": "SrF2", "space_group": "Fm-3m", "share_of_atoms": 0.15, "formation_energy_eV_per_atom": -4.24, "structure_is_from": "the Materials Project"}], "energy_above_that_mixture_meV_per_atom": 38}, "structure": {"cell": {"a": 8.525}, "sites": [["Tl", "8c", 0.25, 0.25, 0.25], ["Sr", "2a", 0, 0, 0], ["Zn", "6b", 0, 0.5, 0.5], ["F", "12d", 0.25, 0, 0.5], ["F", "12e", 0.2731, 0, 0]], "relaxed_in": "r²SCAN", "before_relaxation": {"source": "a calculated one from the Alexandria database", "space_group": "Im-3m", "cell": {"a": 8.679}, "sites": [["Tl", "8c", 0.25, 0.25, 0.25], ["Sr", "2a", 0, 0, 0], ["Zn", "6b", 0, 0.5, 0.5], ["F", "12d", 0.25, 0, 0.5], ["F", "12e", 0.2716, 0, 0]]}}, "notes_on_the_results": {"notes": ["Through its 12 F, Tl shares faces with 6 Tl, 2 Sr and 6 Zn, and corners with 12 Tl. Through its 6 F, Sr shares faces with 8 Tl, and corners with 6 Zn. Through its 6 F, Zn shares faces with 8 Tl, and corners with 2 Sr and 4 Zn (Zn–F–Zn 180°).", "The formation energy is relative to hcp Tl, fcc Sr (ferromagnetic in r²SCAN, unlike the real metal; the moments lower that metal by about 8 meV per Sr atom), hcp Zn and F₂ molecules.", "No moments survive from a start with parallel spins.", "Whether the band gap is direct is left open, since the calculated cell is nearly 4 copies of a smaller one, whose bands it folds together."]}, "run_times": {"relaxation_and_ground_state": ["The learned potential PET-MAD, first guess at the structure, which DFT may not use (20 atoms): 9 s on 4 vCPUs (Intel Xeon).", "Our DFT code, r²SCAN single point, 3 runs (20 atoms): from 6 s (5×5×5 k-mesh) to 23 s (3×3×3 k-mesh, spin-polarised) on 4 vCPUs (Intel Xeon), summing to 36 s.", "Our DFT code, r²SCAN relaxation (20 atoms, 3×3×3 k-mesh, 4 steps): 21 s on 4 vCPUs (Intel Xeon).", "Our DFT code, r²SCAN single point with band energies, 2 runs (20 atoms, 3×3×3 k-mesh): 8 s (bands at 20 k-points) and 10 s (bands at 4 k-points) on 4 vCPUs (Intel Xeon).", "Our DFT code, r²SCAN+SOC single point with band energies, 2 runs (20 atoms, 3×3×3 k-mesh): 10 s (bands at 8 k-points) and 18 s (with a search for the band edges over many further k-points) on 16 vCPUs (Intel Xeon).", "Together these used 13 vCPU-minutes."]}}